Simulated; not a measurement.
{"material": "amorphous SiO₂/largely crystalline HfO₂ with an oxide layer of 75% Ti and 25% Tc", "family": "dipole layers between amorphous silica and largely crystalline hafnia", "design": {"dopant": "Tc", "codopant": "Ti", "share": 75}, "added_cations_1e14_per_cm2": {"Tc": 1.81, "Ti": 5.44}, "method": "Learned potentials made this structure. NEP89 quenched the two films, and PET-MAD relaxed them, and then, with every mass set to 25 u, melted the middle of the stack at 5000 K, held it at 3200 K for 4.5 ps, cooled it to 1400 K in 9 ps and then to 100 K, and relaxed it. r²SCAN at 500 eV (PAW, Γ point, dipole correction) then relaxed it for up to 12 steps, towards 0.12 eV/Å. Atoms tagged 0 stayed where the potentials put them, and those tagged 2 moved as one body. The undoped stacks' and crystalline oxides' values were calculated beforehand in the DFT code, with the same PAW files. A threshold shift is the vacuum step of a blank, which is the same stack with a layer of HfO₂, less this stack's. In trials with Tc alone, no chain of bonds joined the silica to the hafnia in 8 of 11 cells. The shift of such a cell is that of two separate faces with the oxide between them, and not of a bonded gate stack.", "check_against_measurements": "This method missed its check: for six elements, differences between mean shifts were 0.32 V off, where 0.25 was allowed and predicting no change gives 0.44. That supports a large change's direction, and not its size. The other quantities are unchecked. No measured shift was compared for Tc. Measured with Ti alone, in other stacks: about +0.25 V for 1 nm of its oxide (Maeng et al., Applied Physics Letters 96, 082905, 2010).", "limits": "There is no silicon channel, gate metal or fixed charge, and the layer was put at the interface by hand. The potentials have no explicit long-range electrostatics. PET-MAD's energies favour large dipoles more than r²SCAN's do, so it probably exaggerates differences between layers. The slab's free faces can set its gap. The melt's height is fixed by an assumed volume for each oxide, which the added thickness mostly repeats.", "note": "This is one small glass. Its step scatters from glass to glass by 0.6 to 1.2 V, depending on the layer, so only the mean of many is a prediction. A state's shares are as the DFT code divides it among the atoms, and another division would give other shares.", "zero_of_the_shifts": "The blank only adds HfO₂ to HfO₂, which should shift nothing, yet its vacuum step lies 0.26 ± 0.05 V from that of the stack with no layer, for an unknown cause. So the zero of these shifts is unsure by about that much, and those from the blank were mostly more negative than the measured ones.", "threshold_shift_of_all_cells_V": {"mean": -0.349, "standard_error": 0.079, "cells": 114, "mean_from_the_stack_with_no_layer": -0.101}, "r2SCAN": {"vacuum_step_hafnia_less_silica_eV": -0.676, "slab_gap_eV": 1.153, "highest_filled_state_shares": {"O": 0.95, "Si": 0.0, "Hf": 0.05, "Tc": 0.0, "Ti": 0.0}, "lowest_empty_state_shares": {"O": 0.45, "Si": 0.0, "Hf": 0.02, "Tc": 0.5, "Ti": 0.04}, "threshold_shift_V": -1.114, "largest_force_left_eV_per_angstrom": 0.111, "dopants": {"Tc": {"effective_coordination_number": 4.47, "oxygen_bond_angstrom": 1.784, "share_of_its_oxygens_on_Si": 0.0, "share_of_its_oxygens_on_Hf": 0.6}, "Ti": {"effective_coordination_number": 4.38, "oxygen_bond_angstrom": 1.862, "share_of_its_oxygens_on_Si": 0.48, "share_of_its_oxygens_on_Hf": 0.44}}, "Si_O_Si_bridges": 39, "oxygens_on_one_Si": 18, "O_O_bonds": 0}, "structure_from_the_learned_potentials": {"cell_angstrom": [10.5, 10.5, 30.0], "elements": "O O Si O Si O Si O O O O Si O Si O O Si O O O O O O Si O O O O Si O O O Si Si Si O O Si O O Si O Si O O Si Si O O Si O Si Si O Si Si O O O O O O O O O O O Si O O Si Si Hf O O Hf O Hf Hf O O O O O O Hf O Hf O O O O O Hf Hf O Hf Hf O O Hf Hf O O Hf Hf Hf O O Hf O Hf O O O O O O Hf Hf O O O Hf O Hf O O O O O O O O O O O O Hf O O O Hf Hf Tc Ti Ti O O O O Tc O Ti Ti O O O O Ti O Ti O O O O O O O O O", "tags": "111000110001001010101111110011110111101001001100010100001011100110110101222222112212222211212222122111211211212111222212121211211121111121121121111111111111111111111111111", "positions_angstrom": [[6.342, 2.411, 10.227], [3.188, 5.794, 10.056], [8.012, 0.293, 18.617], [10.055, 2.446, 9.174], [4.059, 4.326, 6.224], [10.076, 6.903, 8.015], [1.649, 5.767, 10.498], [1.505, 5.705, 12.116], [9.13, 8.247, 6.137], [6.52, 6.773, 7.979], [8.006, 0.011, 6.069], [5.559, 7.353, 11.826], [5.602, 4.932, 6.158], [1.937, 6.441, 5.916], [1.033, 4.438, 9.802], [5.473, 0.71, 6.806], [1.27, 4.74, 15.444], [7.048, 4.171, 8.211], [0.281, 3.729, 14.617], [9.766, 10.467, 7.922], [9.1, 0.314, 10.361], [5.627, 7.755, 10.236], [4.042, 7.257, 12.556], [3.185, 1.657, 9.667], [5.425, 4.901, 9.829], [9.408, 6.021, 12.111], [3.003, 5.303, 5.378], [2.064, 6.485, 7.541], [8.188, 9.634, 11.025], [6.777, 0.292, 14.781], [3.644, 3.172, 9.906], [7.782, 7.809, 17.04], [3.913, 1.186, 6.65], [7.957, 5.308, 12.062], [6.7, 3.912, 9.763], [6.719, 10.376, 11.081], [4.123, 9.862, 13.993], [9.46, 9.825, 6.432], [7.894, 4.44, 10.692], [7.665, 1.368, 8.264], [1.809, 9.397, 6.173], [8.071, 8.287, 10.052], [6.841, 5.403, 7.155], [6.835, 9.361, 8.182], [8.812, 9.198, 12.436], [0.593, 2.94, 10.313], [6.793, 7.977, 9.038], [0.389, 10.054, 5.648], [3.007, 0.001, 5.941], [5.727, 1.154, 11.057], [3.948, 2.685, 5.932], [3.94, 4.611, 9.29], [1.074, 7.456, 8.376], [0.328, 6.162, 5.611], [9.141, 1.09, 8.938], [9.542, 6.713, 6.489], [5.09, 8.911, 16.289], [3.537, 4.511, 7.704], [4.294, 0.713, 10.383], [5.426, 1.643, 12.563], [3.205, 7.518, 15.016], [3.166, 1.264, 8.096], [1.465, 8.93, 7.736], [0.091, 3.26, 11.828], [1.153, 7.234, 9.972], [2.218, 7.992, 5.411], [9.402, 10.434, 14.672], [8.196, 0.623, 15.515], [8.254, 5.712, 6.376], [1.698, 1.722, 10.316], [6.946, 0.243, 7.312], [9.63, 9.019, 13.855], [9.825, 8.876, 24.185], [2.821, 2.379, 22.616], [8.07, 4.783, 24.612], [8.073, 0.968, 23.096], [9.819, 2.381, 22.613], [4.572, 0.968, 23.1], [4.636, 10.359, 19.362], [3.204, 9.646, 18.086], [2.821, 7.626, 22.6], [1.073, 10.02, 24.617], [4.26, 8.877, 20.631], [8.076, 10.025, 24.617], [9.823, 5.099, 22.797], [6.324, 8.877, 24.189], [6.322, 10.353, 22.807], [1.074, 6.214, 23.08], [8.131, 3.763, 20.914], [4.658, 1.161, 20.951], [4.57, 10.024, 24.622], [1.301, 6.31, 20.961], [9.828, 7.627, 22.597], [2.823, 3.632, 24.198], [6.322, 3.635, 24.193], [8.071, 2.339, 24.569], [2.81, 7.956, 17.072], [9.821, 3.633, 24.195], [9.824, 10.353, 22.801], [0.943, 7.994, 16.614], [9.813, 6.852, 16.539], [2.01, 7.296, 13.43], [4.574, 2.337, 24.573], [4.676, 6.322, 20.739], [8.201, 5.259, 19.385], [1.073, 0.968, 23.095], [10.061, 10.059, 20.449], [4.738, 3.631, 20.579], [1.073, 7.578, 24.555], [9.803, 2.661, 20.505], [1.073, 4.777, 24.613], [2.914, 2.788, 20.475], [0.768, 1.108, 20.934], [6.025, 6.886, 15.41], [6.323, 5.1, 22.792], [8.076, 7.584, 24.551], [6.318, 2.379, 22.612], [2.825, 5.097, 22.799], [4.837, 4.954, 18.948], [8.073, 6.217, 23.078], [0.886, 5.252, 16.928], [4.574, 4.781, 24.613], [8.184, 1.152, 21.106], [2.822, 8.875, 24.187], [9.703, 6.523, 18.578], [1.006, 5.294, 19.185], [1.068, 2.334, 24.57], [8.379, 9.447, 19.493], [8.084, 0.034, 17.028], [4.443, 6.614, 17.5], [6.325, 7.63, 22.599], [6.534, 6.063, 12.145], [1.104, 3.66, 20.682], [0.809, 6.058, 14.495], [0.579, 10.16, 18.46], [3.086, 1.373, 18.948], [4.576, 7.583, 24.551], [6.519, 0.936, 19.028], [6.51, 2.516, 20.507], [2.823, 10.351, 22.804], [2.297, 7.082, 18.847], [6.648, 3.929, 18.973], [4.573, 6.216, 23.078], [6.113, 7.632, 20.428], [6.082, 7.588, 17.043], [7.909, 3.939, 15.154], [4.448, 3.652, 15.682], [2.844, 4.397, 19.123], [4.604, 3.711, 17.39], [6.12, 8.407, 12.946], [8.346, 2.232, 15.606], [1.768, 0.653, 17.708], [1.1, 2.196, 17.587], [4.888, 8.254, 14.301], [5.17, 0.821, 14.159], [9.824, 4.084, 19.041], [5.866, 8.807, 18.694], [7.808, 6.507, 20.913], [8.349, 4.285, 13.329], [10.41, 4.648, 13.001], [0.706, 8.728, 13.405], [2.481, 7.77, 20.595], [4.291, 1.891, 15.281], [2.828, 4.446, 15.211], [1.943, 0.149, 16.119], [9.166, 7.841, 14.847], [9.29, 1.267, 19.008], [6.117, 4.083, 15.044], [1.178, 8.947, 20.682], [6.51, 6.412, 18.696], [8.6, 5.194, 16.189]]}, "structure_after_r2SCAN": {"cell_angstrom": [10.5, 10.5, 30.0], "elements": "O O Si O Si O Si O O O O Si O Si O O Si O O O O O O Si O O O O Si O O O Si Si Si O O Si O O Si O Si O O Si Si O O Si O Si Si O Si Si O O O O O O O O O O O Si O O Si Si Hf O O Hf O Hf Hf O O O O O O Hf O Hf O O O O O Hf Hf O Hf Hf O O Hf Hf O O Hf Hf Hf O O Hf O Hf O O O O O O Hf Hf O O O Hf O Hf O O O O O O O O O O O O Hf O O O Hf Hf Tc Ti Ti O O O O Tc O Ti Ti O O O O Ti O Ti O O O O O O O O O", "tags": "111000110001001010101111110011110111101001001100010100001011100110110101222222112212222211212222122111211211212111222212121211211121111121121121111111111111111111111111111", "positions_angstrom": [[6.304, 2.399, 10.154], [3.181, 5.788, 10.037], [7.899, 0.446, 18.49], [10.055, 2.446, 9.174], [4.059, 4.326, 6.224], [10.076, 6.903, 8.015], [1.643, 5.752, 10.462], [1.495, 5.682, 12.074], [9.13, 8.247, 6.137], [6.52, 6.773, 7.979], [8.006, 0.011, 6.069], [5.522, 7.368, 11.766], [5.602, 4.932, 6.158], [1.937, 6.441, 5.916], [1.031, 4.424, 9.77], [5.473, 0.71, 6.806], [1.234, 4.826, 15.358], [7.048, 4.171, 8.211], [0.216, 3.804, 14.588], [9.766, 10.467, 7.922], [9.085, 0.321, 10.355], [5.594, 7.776, 10.186], [3.997, 7.288, 12.449], [3.168, 1.656, 9.666], [5.417, 4.902, 9.828], [9.395, 6.047, 12.012], [3.003, 5.303, 5.378], [2.064, 6.485, 7.541], [8.146, 9.659, 11.0], [6.759, 0.329, 14.64], [3.632, 3.169, 9.906], [7.726, 7.952, 16.872], [3.913, 1.186, 6.65], [7.936, 5.35, 12.019], [6.681, 3.904, 9.751], [6.685, 10.402, 11.053], [4.084, 9.963, 13.803], [9.46, 9.825, 6.432], [7.864, 4.402, 10.707], [7.665, 1.368, 8.264], [1.809, 9.397, 6.173], [8.054, 8.29, 10.058], [6.841, 5.403, 7.155], [6.835, 9.361, 8.182], [8.753, 9.246, 12.41], [0.585, 2.94, 10.311], [6.793, 7.977, 9.038], [0.389, 10.054, 5.648], [3.007, 0.001, 5.941], [5.697, 1.178, 11.03], [3.948, 2.685, 5.932], [3.938, 4.602, 9.284], [1.074, 7.456, 8.376], [0.328, 6.162, 5.611], [9.141, 1.09, 8.938], [9.542, 6.713, 6.489], [5.0, 9.036, 16.088], [3.537, 4.511, 7.704], [4.26, 0.71, 10.396], [5.421, 1.75, 12.514], [3.138, 7.602, 14.873], [3.166, 1.264, 8.096], [1.465, 8.93, 7.736], [0.064, 3.271, 11.812], [1.151, 7.232, 9.971], [2.218, 7.992, 5.411], [9.391, 10.485, 14.624], [8.153, 0.68, 15.41], [8.254, 5.712, 6.376], [1.685, 1.722, 10.319], [6.946, 0.243, 7.312], [9.604, 9.081, 13.788], [9.731, 9.098, 23.974], [2.727, 2.6, 22.406], [7.976, 5.004, 24.401], [7.98, 1.19, 22.886], [9.725, 2.602, 22.403], [4.478, 1.19, 22.889], [4.519, 10.583, 19.126], [3.095, 9.864, 17.812], [2.728, 7.848, 22.389], [0.979, 10.242, 24.406], [4.188, 9.106, 20.393], [7.982, 10.246, 24.407], [9.729, 5.321, 22.586], [6.23, 9.099, 23.978], [6.228, 10.575, 22.597], [0.981, 6.436, 22.869], [8.042, 3.978, 20.696], [4.55, 1.373, 20.725], [4.476, 10.246, 24.412], [1.236, 6.521, 20.769], [9.734, 7.848, 22.386], [2.73, 3.854, 23.987], [6.228, 3.857, 23.982], [7.977, 2.56, 24.358], [2.757, 8.107, 16.907], [9.727, 3.854, 23.985], [9.73, 10.575, 22.591], [0.892, 8.135, 16.44], [9.784, 6.966, 16.426], [1.96, 7.353, 13.303], [4.48, 2.558, 24.362], [4.601, 6.563, 20.521], [8.127, 5.431, 19.185], [0.979, 1.189, 22.885], [10.009, 10.216, 20.261], [4.64, 3.848, 20.413], [0.979, 7.8, 24.345], [9.705, 2.838, 20.296], [0.979, 4.998, 24.403], [2.822, 2.97, 20.277], [0.671, 1.291, 20.726], [5.97, 6.983, 15.284], [6.229, 5.322, 22.581], [7.982, 7.806, 24.34], [6.224, 2.601, 22.402], [2.731, 5.318, 22.589], [4.727, 5.147, 18.788], [7.98, 6.439, 22.867], [0.857, 5.395, 16.815], [4.48, 5.003, 24.403], [8.046, 1.399, 20.894], [2.729, 9.097, 23.977], [9.676, 6.72, 18.451], [0.934, 5.459, 19.045], [0.975, 2.555, 24.359], [8.232, 9.621, 19.415], [7.986, 0.106, 16.917], [4.371, 6.75, 17.323], [6.231, 7.851, 22.388], [6.514, 6.096, 12.095], [1.011, 3.849, 20.494], [0.764, 6.126, 14.389], [0.466, 10.318, 18.252], [2.988, 1.561, 18.741], [4.482, 7.805, 24.34], [6.407, 1.121, 18.826], [6.407, 2.722, 20.312], [2.729, 10.573, 22.593], [2.26, 7.255, 18.671], [6.543, 4.136, 18.775], [4.479, 6.437, 22.868], [6.061, 7.859, 20.231], [6.026, 7.712, 16.888], [7.874, 4.022, 15.134], [4.409, 3.726, 15.558], [2.762, 4.567, 18.935], [4.514, 3.828, 17.254], [6.08, 8.438, 12.868], [8.294, 2.292, 15.5], [1.636, 0.852, 17.504], [0.958, 2.399, 17.503], [4.818, 8.352, 14.191], [5.137, 0.896, 14.088], [9.741, 4.261, 18.841], [5.768, 8.991, 18.442], [7.718, 6.709, 20.694], [8.34, 4.387, 13.323], [10.382, 4.69, 12.951], [0.667, 8.788, 13.314], [2.436, 7.962, 20.406], [4.28, 1.945, 15.256], [2.78, 4.514, 15.075], [1.771, 0.46, 15.884], [9.106, 7.875, 14.722], [9.186, 1.419, 18.826], [6.094, 4.179, 14.955], [1.142, 9.153, 20.475], [6.432, 6.603, 18.496], [8.512, 5.283, 16.218]]}, "run_times": ["melt and quench of 2 cells with the learned potential PET-MAD, 64 runs (171 atoms): 2,274 to 5,690 s each on 4 vCPUs (AMD EPYC, Intel Xeon).", "r²SCAN relaxation, 128 runs (171 atoms): 137 to 883 s each on 16 vCPUs (AMD EPYC, Intel Xeon).", "HSE06 single point, 3 runs (171 atoms): 1,009 to 1,162 s each on 16 vCPUs (AMD EPYC)."]}